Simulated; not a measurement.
{"formula": "Cr2SnV3(PO4)6", "space_group": "P1", "property": "magnetic moments under pressure", "method": {"name": "r²SCAN+U (U = 1 eV on Cr and 1 eV on V), from cells of slightly less and more volume with the shape and atoms relaxed, at 0 K", "program": "dft", "known_error": "In our tests of r²SCAN on three strongly magnetic metals, the net moment's fall with pressure was within 12% of the measured one in two of them, but three times too small in YFe₂, and in 29 crystals whose d ln m/d ln V was 1 or more, another meta-GGA found no magnetic order in half, and typically differed by a factor of two in the rest."}, "notes": ["The values leave out spin–orbit coupling.", "The remaining notes are on the crystal's structure and ground state.", "r²SCAN+U can choose the wrong magnetic order, or give one to a crystal that really has none.", "With a U, an order of the d orbitals can distort a crystal far more than it really does."], "caution": "The crystal's structure or ground state is in some doubt; see the notes after the results.", "structure": {"cell": {"a": 8.409, "b": 8.421, "c": 8.592, "alpha": 118.98, "beta": 91.31, "gamma": 118.79}, "sites": [["Cr", "1a", 0, 0, 0], ["Cr", "1a", 0.497, 0.0078, 0.5054], ["Sn", "1a", 0.8538, 0.2936, 0.1485], ["V", "1a", 0.1395, 0.7228, 0.8629], ["V", "1a", 0.3503, 0.291, 0.6468], ["V", "1a", 0.6432, 0.7251, 0.3622], ["P", "1a", 0.045, 0.8069, 0.2558], ["P", "1a", 0.2536, 0.5229, 0.4702], ["P", "1a", 0.4487, 0.2133, 0.9572], ["P", "1a", 0.5402, 0.7972, 0.0478], ["P", "1a", 0.7421, 0.4946, 0.5448], ["P", "1a", 0.9522, 0.2142, 0.7536], ["O", "1a", 0.0068, 0.5834, 0.1853], ["O", "1a", 0.058, 0.8468, 0.0974], ["O", "1a", 0.0963, 0.3396, 0.2704], ["O", "1a", 0.1032, 0.1804, 0.6834], ["O", "1a", 0.185, 0.6342, 0.6194], ["O", "1a", 0.245, 0.9742, 0.414], ["O", "1a", 0.2488, 0.0372, 0.9386], ["O", "1a", 0.3223, 0.4049, 0.5089], ["O", "1a", 0.3894, 0.8363, 0.0128], ["O", "1a", 0.4119, 0.7042, 0.4494], ["O", "1a", 0.4344, 0.175, 0.7591], ["O", "1a", 0.4993, 0.5795, 0.8951], ["O", "1a", 0.4998, 0.4341, 0.1148], ["O", "1a", 0.5578, 0.8391, 0.2479], ["O", "1a", 0.5829, 0.3116, 0.5616], ["O", "1a", 0.6011, 0.1707, 0.9854], ["O", "1a", 0.6769, 0.6096, 0.4981], ["O", "1a", 0.7463, 0.9741, 0.0676], ["O", "1a", 0.7503, 0.0443, 0.5969], ["O", "1a", 0.8059, 0.3725, 0.3919], ["O", "1a", 0.89, 0.8308, 0.3254], ["O", "1a", 0.9017, 0.6719, 0.7383], ["O", "1a", 0.9383, 0.1687, 0.9126], ["O", "1a", 0.9971, 0.439, 0.8283]], "relaxed_in": "r²SCAN+U (U = 1 eV on Cr and 1 eV on V)", "starting_structure": "a calculated one from the Materials Project"}, "values": {"log_moment_slope_with_log_volume": 0.22, "hydrostatic_bulk_modulus_GPa": 140}, "ground_state": {"method": "r²SCAN+U", "program": "dft", "energy_above_hull_meV_per_atom": 67, "magnetic_order": "ferrimagnetic", "kind_of_order_is_decided_in_this_method": false}, "notes_on_the_results": {"notes": ["With 2% less and more volume (steps of 0.02 in ln V), and the shape and atoms relaxed, in the same magnetic order, the pressure changes by +2.92 and −2.69 GPa, which is a bulk modulus of 140 GPa. Each 1% of volume changes a by 0.33%, b by 0.39% and c by 0.23%, and the angles too.", "The integral of the spin density's size, which is 0.38 μB per atom, changes by −0.42% when squeezed and by +0.47% when stretched, so d ln m/d ln V is 0.22. The net moment doesn't change.", "The remaining notes are on the crystal's structure and ground state.", "The crystal's relaxation began in space group R3 with 36 atoms in the primitive cell, and didn't keep that symmetry.", "The magnetic order is undecided, since the lowest states are too close to rank with confidence.", "The ground state's Fermi level lies less than 0.1 eV above a gap of about 0.5 eV, with 1 electron between them for every 36 atoms, and less than 0.1 eV below a gap of about 0.6 eV, with 1 hole between them for every 36 atoms.", "The crystal comes out as a metal with its U, which suits insulators: a U favours moments, and an order of charges or orbitals that would open a gap can be missed."]}, "run_times": {"this_property": ["r²SCAN+U relaxation in a fixed cell, 11 runs (36 atoms, 6×6×6 k-mesh, spin-polarised): from 5.1 min (3 steps) to 22 min (13 steps) on 16 vCPUs, summing to 2.5 h."]}}